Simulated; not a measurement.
{"material": "amorphous SiO₂/largely crystalline HfO₂ with an oxide layer of 50% Ge and 50% Ti", "family": "dipole layers between amorphous silica and largely crystalline hafnia", "design": {"dopant": "Ge", "codopant": "Ti", "share": 50}, "added_cations_1e14_per_cm2": {"Ge": 3.63, "Ti": 3.63}, "method": "Learned potentials made this structure. NEP89 quenched the two films, and PET-MAD relaxed them, and then, with every mass set to 25 u, melted the middle of the stack at 5000 K, held it at 3200 K for 4.5 ps, cooled it to 1400 K in 9 ps and then to 100 K, and relaxed it. r²SCAN at 500 eV (PAW, Γ point, dipole correction) then relaxed it for up to 12 steps, towards 0.12 eV/Å. Atoms tagged 0 stayed where the potentials put them, and those tagged 2 moved as one body. The undoped stacks' and crystalline oxides' values were calculated beforehand in the DFT code, with the same PAW files. A threshold shift is the vacuum step of a blank, which is the same stack with a layer of HfO₂, less this stack's.", "check_against_measurements": "This method missed its check: for six elements, differences between mean shifts were 0.32 V off, where 0.25 was allowed and predicting no change gives 0.44. That supports a large change's direction, and not its size. The other quantities are unchecked. No measured shift was compared for Ge. Measured with Ti alone, in other stacks: about +0.25 V for 1 nm of its oxide (Maeng et al., Applied Physics Letters 96, 082905, 2010).", "limits": "There is no silicon channel, gate metal or fixed charge, and the layer was put at the interface by hand. The potentials have no explicit long-range electrostatics. PET-MAD's energies favour large dipoles more than r²SCAN's do, so it probably exaggerates differences between layers. The slab's free faces can set its gap. The melt's height is fixed by an assumed volume for each oxide, which the added thickness mostly repeats.", "note": "This is one small glass. Its step scatters from glass to glass by 0.6 to 1.2 V, depending on the layer, so only the mean of many is a prediction. A state's shares are as the DFT code divides it among the atoms, and another division would give other shares.", "zero_of_the_shifts": "The blank only adds HfO₂ to HfO₂, which should shift nothing, yet its vacuum step lies 0.26 ± 0.05 V from that of the stack with no layer, for an unknown cause. So the zero of these shifts is unsure by about that much, and those from the blank were mostly more negative than the measured ones. This layer's mean shift is negative from the blank and positive from the stack with no layer, so the calculation doesn't show which way it moves a threshold.", "threshold_shift_of_all_cells_V": {"mean": -0.12, "standard_error": 0.07, "cells": 124, "mean_from_the_stack_with_no_layer": 0.134}, "left_out_of_the_mean_because": "the gap was under 0.2 eV", "r2SCAN": {"vacuum_step_hafnia_less_silica_eV": -3.614, "slab_gap_eV": 0.036, "highest_filled_state_shares": {"Si": 0.04, "O": 0.96, "Hf": 0.0, "Ti": 0.0, "Ge": 0.0}, "lowest_empty_state_shares": {"Si": 0.0, "O": 0.22, "Hf": 0.06, "Ti": 0.7, "Ge": 0.02}, "threshold_shift_V": 1.697, "largest_force_left_eV_per_angstrom": 0.118, "dopants": {"Ge": {"effective_coordination_number": 4.27, "oxygen_bond_angstrom": 1.788, "share_of_its_oxygens_on_Si": 0.11, "share_of_its_oxygens_on_Hf": 0.72}, "Ti": {"effective_coordination_number": 4.19, "oxygen_bond_angstrom": 1.853, "share_of_its_oxygens_on_Si": 0.31, "share_of_its_oxygens_on_Hf": 0.5}}, "Si_O_Si_bridges": 43, "oxygens_on_one_Si": 10, "O_O_bonds": 0}, "structure_from_the_learned_potentials": {"cell_angstrom": [10.5, 10.5, 29.0], "elements": "Si Si O O Si O Si O O O O O Si O O O Si O O O O Si O O Si O O O O O Si O O O O O O Si O O Si O O O Si O O O O O O Si O Si O O O Si O Si Si O Si Si Si Si Si O Si O Si O O O O Hf O Hf O O Hf O O Hf Hf Hf O Hf Hf O Hf O O O O O O O O Hf Hf O O O Hf Hf O Hf O O O O O Hf O O Hf Hf O O O Hf O O O O O Hf O O O Hf Hf O O O O Hf Hf Hf O O O O Ti O Ge O Ge O O O Ti O O O Ge O O Ge O O O Ti O Ti O O", "tags": "111011001010100101001111001110011000111011100111001000000111101000000110222122221111121121111222212122212212221121122211112111211122212211212121111111111111111111111111", "positions_angstrom": [[8.784, 6.993, 11.514], [9.936, 4.128, 11.639], [9.453, 7.563, 10.15], [8.092, 8.083, 7.816], [0.155, 2.614, 9.12], [5.073, 8.174, 12.714], [3.524, 4.917, 7.841], [3.116, 3.634, 6.897], [2.626, 8.093, 9.897], [4.098, 6.416, 5.349], [5.379, 3.894, 11.1], [0.769, 2.7, 5.92], [1.956, 8.766, 11.233], [2.774, 8.664, 6.319], [2.64, 6.227, 7.482], [7.799, 1.759, 9.691], [5.498, 5.743, 5.981], [0.193, 3.793, 10.239], [1.29, 6.825, 5.393], [4.812, 10.078, 5.913], [5.237, 8.844, 10.151], [4.173, 4.93, 10.809], [8.951, 5.389, 11.607], [3.911, 1.898, 11.86], [6.309, 0.128, 6.107], [5.06, 5.32, 7.488], [0.01, 6.514, 15.341], [3.025, 4.714, 11.918], [3.446, 4.594, 9.41], [6.863, 2.955, 7.551], [2.055, 2.389, 6.876], [5.259, 1.8, 9.537], [6.778, 8.964, 16.134], [10.346, 6.828, 7.734], [1.585, 2.335, 8.434], [8.13, 5.674, 8.829], [0.481, 9.354, 11.094], [8.04, 1.67, 11.303], [6.536, 1.663, 11.918], [6.619, 6.899, 5.925], [10.438, 0.362, 11.26], [10.41, 1.195, 9.879], [7.223, 7.455, 11.472], [3.594, 10.123, 8.348], [2.75, 7.057, 6.088], [8.941, 2.872, 11.927], [4.842, 6.38, 10.836], [8.88, 0.336, 11.732], [6.418, 1.572, 5.348], [9.166, 7.465, 5.493], [0.267, 5.73, 18.43], [3.431, 10.082, 6.742], [10.021, 4.987, 5.983], [7.791, 7.989, 6.208], [2.642, 0.963, 6.378], [6.151, 4.342, 5.374], [6.517, 0.387, 7.692], [2.158, 4.425, 13.228], [0.582, 4.391, 12.798], [3.738, 9.332, 9.744], [5.278, 2.29, 11.094], [9.66, 3.036, 7.903], [5.659, 7.692, 11.262], [9.029, 7.041, 8.655], [10.364, 6.546, 6.123], [6.956, 3.012, 5.917], [6.589, 1.735, 8.578], [8.534, 3.008, 5.521], [9.867, 3.431, 6.328], [0.995, 1.046, 12.315], [9.346, 7.278, 14.462], [7.341, 9.453, 5.655], [5.849, 7.444, 23.646], [8.241, 9.193, 21.639], [3.042, 0.443, 23.593], [8.65, 5.736, 19.407], [5.52, 2.194, 21.835], [9.658, 0.44, 22.124], [5.848, 0.444, 23.646], [2.992, 9.194, 21.636], [4.065, 5.675, 15.862], [8.568, 0.714, 15.983], [1.686, 0.8, 15.587], [6.992, 2.324, 19.802], [2.094, 2.736, 16.003], [6.993, 9.193, 23.223], [1.298, 4.444, 16.443], [0.009, 2.282, 19.333], [4.407, 7.444, 22.119], [4.183, 7.827, 15.492], [7.251, 9.021, 19.629], [0.169, 2.199, 17.335], [2.71, 5.416, 14.387], [5.52, 5.693, 21.834], [2.991, 2.195, 21.637], [0.6, 0.44, 23.649], [2.991, 5.697, 21.637], [5.363, 2.301, 18.492], [8.29, 3.944, 23.598], [2.025, 5.749, 19.422], [1.745, 5.691, 23.224], [5.849, 3.945, 23.648], [0.27, 9.192, 21.836], [1.72, 7.844, 19.475], [6.994, 5.693, 23.224], [1.744, 2.191, 23.224], [0.415, 9.519, 17.276], [6.994, 2.192, 23.224], [0.599, 3.942, 23.652], [3.04, 3.943, 23.592], [6.862, 0.401, 20.016], [3.219, 9.438, 17.4], [8.241, 2.194, 21.64], [7.204, 5.098, 15.838], [9.457, 7.587, 20.017], [3.041, 7.444, 23.595], [9.657, 7.441, 22.124], [4.408, 3.944, 22.12], [1.713, 0.108, 19.162], [3.384, 5.734, 18.052], [4.3, 4.046, 20.036], [5.362, 5.703, 19.182], [0.269, 5.691, 21.837], [5.146, 0.641, 16.216], [2.834, 1.703, 17.627], [6.934, 6.992, 19.551], [0.268, 2.192, 21.839], [0.102, 9.178, 19.191], [4.138, 0.454, 20.075], [8.455, 2.209, 18.479], [0.601, 7.441, 23.649], [1.746, 9.19, 23.223], [9.657, 3.941, 22.125], [7.996, 6.437, 14.673], [8.29, 7.444, 23.599], [8.29, 0.442, 23.597], [4.28, 7.32, 20.034], [3.445, 9.131, 19.434], [4.408, 0.445, 22.121], [3.411, 2.264, 19.473], [5.519, 9.194, 21.833], [9.836, 0.44, 20.029], [8.241, 5.695, 21.639], [1.703, 3.456, 19.51], [5.098, 9.341, 16.643], [5.462, 9.093, 18.465], [10.28, 5.338, 16.635], [9.576, 3.93, 20.05], [5.341, 2.296, 16.716], [4.066, 3.428, 16.19], [9.551, 7.52, 12.865], [9.191, 3.977, 15.843], [2.698, 1.139, 12.904], [5.551, 5.206, 14.758], [2.396, 2.872, 13.9], [3.464, 10.233, 13.815], [8.436, 9.514, 16.356], [3.016, 10.083, 11.081], [8.58, 9.222, 18.137], [1.85, 0.071, 17.189], [8.563, 5.788, 17.38], [9.312, 8.774, 15.093], [5.792, 5.701, 17.231], [8.855, 2.322, 16.677], [6.901, 2.99, 16.275], [3.658, 8.445, 13.735], [6.965, 4.416, 19.538], [2.233, 8.006, 12.636]]}, "structure_after_r2SCAN": {"cell_angstrom": [10.5, 10.5, 29.0], "elements": "Si Si O O Si O Si O O O O O Si O O O Si O O O O Si O O Si O O O O O Si O O O O O O Si O O Si O O O Si O O O O O O Si O Si O O O Si O Si Si O Si Si Si Si Si O Si O Si O O O O Hf O Hf O O Hf O O Hf Hf Hf O Hf Hf O Hf O O O O O O O O Hf Hf O O O Hf Hf O Hf O O O O O Hf O O Hf Hf O O O Hf O O O O O Hf O O O Hf Hf O O O O Hf Hf Hf O O O O Ti O Ge O Ge O O O Ti O O O Ge O O Ge O O O Ti O Ti O O", "tags": "111011001010100101001111001110011000111011100111001000000111101000000110222122221111121121111222212122212212221121122211112111211122212211212121111111111111111111111111", "positions_angstrom": [[8.674, 7.056, 11.418], [9.703, 4.147, 11.538], [9.472, 7.604, 10.136], [8.092, 8.083, 7.816], [0.137, 2.6, 9.095], [5.029, 8.372, 12.645], [3.524, 4.917, 7.841], [3.116, 3.634, 6.897], [2.497, 8.084, 9.798], [4.098, 6.416, 5.349], [5.192, 3.92, 11.25], [0.769, 2.7, 5.92], [1.84, 8.756, 11.134], [2.774, 8.664, 6.319], [2.64, 6.227, 7.482], [7.756, 1.709, 9.703], [5.498, 5.743, 5.981], [0.077, 3.763, 10.232], [1.29, 6.825, 5.393], [4.812, 10.078, 5.913], [5.158, 8.822, 10.052], [4.065, 5.002, 10.833], [8.806, 5.46, 11.586], [3.723, 1.892, 11.726], [6.309, 0.128, 6.107], [5.06, 5.32, 7.488], [-0.658, 7.023, 15.398], [2.818, 4.978, 11.882], [3.416, 4.613, 9.417], [6.863, 2.955, 7.551], [2.055, 2.389, 6.876], [5.225, 1.905, 9.489], [5.932, 9.447, 15.826], [10.346, 6.828, 7.734], [1.585, 2.335, 8.434], [8.13, 5.674, 8.829], [0.394, 9.397, 11.075], [7.891, 1.658, 11.313], [6.37, 1.64, 11.889], [6.619, 6.899, 5.925], [10.328, 0.39, 11.216], [10.345, 1.177, 9.822], [7.14, 7.549, 11.358], [3.594, 10.123, 8.348], [2.75, 7.057, 6.088], [8.702, 2.928, 11.905], [4.758, 6.431, 10.903], [8.791, 0.37, 11.745], [6.418, 1.572, 5.348], [9.166, 7.465, 5.493], [-0.576, 6.239, 18.316], [3.431, 10.082, 6.742], [10.021, 4.987, 5.983], [7.791, 7.989, 6.208], [2.642, 0.963, 6.378], [6.151, 4.342, 5.374], [6.517, 0.387, 7.692], [1.877, 4.529, 13.065], [0.317, 4.354, 12.726], [3.657, 9.286, 9.7], [5.136, 2.317, 11.058], [9.66, 3.036, 7.903], [5.582, 7.762, 11.223], [9.029, 7.041, 8.655], [10.364, 6.546, 6.123], [6.956, 3.012, 5.917], [6.589, 1.735, 8.578], [8.534, 3.008, 5.521], [9.867, 3.431, 6.328], [0.858, 1.123, 12.256], [8.77, 7.65, 14.324], [7.341, 9.453, 5.655], [4.935, 7.987, 23.402], [7.327, 9.736, 21.395], [2.127, 0.986, 23.35], [7.789, 6.264, 19.195], [4.606, 2.736, 21.592], [8.744, 0.983, 21.881], [4.934, 0.987, 23.403], [2.077, 9.737, 21.393], [3.378, 6.137, 15.722], [7.715, 1.16, 15.614], [1.003, 1.358, 15.276], [6.234, 2.863, 19.538], [1.468, 3.296, 15.692], [6.078, 9.736, 22.98], [0.458, 4.761, 16.479], [-0.86, 2.77, 19.067], [3.493, 7.986, 21.876], [3.528, 8.178, 15.321], [6.402, 9.573, 19.305], [-0.681, 2.465, 17.115], [1.992, 5.384, 14.434], [4.606, 6.236, 21.59], [2.077, 2.737, 21.394], [-0.315, 0.983, 23.406], [2.077, 6.24, 21.394], [4.548, 2.852, 18.339], [7.375, 4.487, 23.355], [1.239, 6.264, 19.195], [0.83, 6.233, 22.981], [4.934, 4.487, 23.404], [-0.645, 9.735, 21.593], [0.864, 8.36, 19.206], [6.08, 6.236, 22.981], [0.83, 2.734, 22.981], [-0.415, 10.041, 16.967], [6.079, 2.735, 22.981], [-0.315, 4.484, 23.409], [2.125, 4.486, 23.349], [5.997, 0.932, 19.753], [2.366, 9.97, 17.105], [7.326, 2.737, 21.396], [6.477, 5.546, 15.597], [8.567, 8.146, 19.769], [2.126, 7.987, 23.352], [8.742, 7.984, 21.881], [3.494, 4.487, 21.877], [0.85, 0.587, 18.898], [2.581, 6.31, 17.797], [3.343, 4.647, 19.788], [4.524, 6.244, 18.948], [-0.646, 6.234, 21.594], [4.368, 1.191, 16.058], [1.977, 2.236, 17.392], [6.068, 7.537, 19.304], [-0.646, 2.734, 21.596], [-0.742, 9.685, 18.879], [3.245, 0.986, 19.829], [7.624, 2.736, 18.183], [-0.314, 7.984, 23.406], [0.831, 9.733, 22.98], [8.742, 4.484, 21.882], [7.405, 6.808, 14.443], [7.376, 7.986, 23.355], [7.376, 0.985, 23.353], [3.384, 7.849, 19.798], [2.576, 9.671, 19.136], [3.494, 0.988, 21.878], [2.552, 2.806, 19.216], [4.605, 9.737, 21.59], [8.965, 0.946, 19.783], [7.326, 6.238, 21.396], [0.816, 3.942, 19.294], [4.248, 9.878, 16.347], [4.602, 9.6, 18.19], [9.506, 5.747, 16.541], [8.648, 4.414, 19.815], [4.628, 2.812, 16.569], [3.365, 3.956, 16.152], [9.311, 7.671, 12.806], [8.454, 4.437, 15.64], [2.514, 1.315, 12.889], [4.825, 5.704, 14.527], [2.286, 3.036, 13.716], [3.262, 10.454, 13.89], [7.603, 9.966, 16.003], [2.98, 9.997, 11.078], [7.734, 9.727, 17.812], [0.991, 0.626, 16.878], [7.744, 6.214, 17.196], [8.531, 9.191, 14.794], [5.051, 6.13, 17.029], [8.106, 2.734, 16.365], [6.15, 3.474, 16.042], [3.512, 8.702, 13.511], [6.067, 4.944, 19.368], [2.124, 8.004, 12.551]]}, "run_times": ["melt and quench of 2 cells with the learned potential PET-MAD, 64 runs (168 atoms): 2,103 to 5,665 s each on 4 vCPUs (AMD EPYC, Intel Xeon).", "r²SCAN relaxation, 126 runs (168 atoms): 106 to 608 s each on 16 vCPUs (AMD EPYC, Intel Xeon).", "HSE06 single point, 4 runs (168 atoms): 455 to 755 s each on 16 vCPUs (AMD EPYC)."]}